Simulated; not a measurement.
{"formula": "Cs2KSb2Cl9", "space_group": "P-3m1", "property": "Bader charges", "method": {"name": "r²SCAN+rVV10, with Bader's analysis of the density", "program": "our DFT code", "known_error": "In our tests on over 100 crystals, our DFT code's and VASP's mean charges of an element differed by 0.01 e in the median, and by about 0.3 e at most, in perchlorates, where our DFT code's match a calculation with all the electrons."}, "notes": ["Sites are numbered by element in the order of the structure's list, and are given only where an element's atoms differ by 0.05 e or more.", "A Bader charge is not an oxidation state: in a salt it's usually smaller, and in an alloy it also counts how the atoms share the space.", "Our own script averages the atoms' charges, and gives any maximum of the density on a bond between two like atoms of a non-metal or metalloid to those atoms.", "The values leave out spin–orbit coupling.", "The remaining notes are on the crystal's structure and ground state.", "The gap of a halide in r²SCAN+rVV10 is typically 25 to 35% too narrow, by our tests.", "With spin–orbit coupling a gap in r²SCAN+rVV10 is usually too narrow, so it needn't be nearer the real one than the gap without."], "structure": {"cell": {"a": 7.417, "c": 9.251}, "sites": [["Cs", "2d", "1/3", "2/3", 0.3332], ["K", "1a", 0, 0, 0], ["Sb", "2d", "1/3", "2/3", 0.8097], ["Cl", "3e", 0.5, 0, 0], ["Cl", "6i", 0.1685, 0.8315, 0.6637]], "relaxed_in": "r²SCAN+rVV10", "starting_structure": "a calculated one, made by putting other elements into a structure from the Materials Project or the Crystallography Open Database and relaxing it with the learned potential PET-OMat"}, "values": {"mean_charges_e": {"Cs": 0.88, "K": 0.92, "Sb": 1.67, "Cl": -0.67}, "charges_of_unlike_sites_e": {"Cl1": -0.71, "Cl2": -0.65}, "mean_basin_volumes_Å3": {"Cs": 37.6, "K": 26.3, "Sb": 18.0, "Cl": 33.6}}, "ground_state": {"method": "r²SCAN+rVV10", "program": "our DFT code", "energy_above_hull_meV_per_atom": 22, "magnetic_order": "none"}, "run_times": {"this_property": ["Our DFT code, r²SCAN+rVV10 single point with Bader charges (14 atoms, 100 k-points): 34 s on 4 vCPUs (Intel Xeon)."]}}